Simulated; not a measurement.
{"material": "amorphous Si₆₈Ca₂₆Mg₆ oxide", "family": "silicate glasses and oxynitrides", "design": {"base": "Si", "second": "Mg", "second_percent": 6, "third": "Ca", "third_percent": 26, "fourth": null, "fourth_percent": 0, "nitrogen": 0}, "nominal_atomic_percent": {"Ca": 9.7, "Mg": 2.24, "O": 62.69, "Si": 25.37}, "method": "One cell of this glass, which learned potentials quenched from the melt and DFT then relaxed. One cell's values scatter about the glass's. Springs kept the hot anions from pairing. So fast a quench leaves more disorder than a real glass has, and the composition may really crystallise or unmix. VASP then calculated the cells in r²SCAN+rVV10 at one k-point, without spin. A learned potential proposes how the ions follow a strain or a field, and directions in which it slides are pinned. That can leave one cell's modulus a fifth too high. The moduli are Voigt's averages, an upper bound. Neighbours are counted within 1.32 times the cation's usual distance to its three nearest anions, and their means are over the cations. The mean bond length averages each kind of bond's median. The formation energy is from the elements' crystals and molecules, with no correction. The electrons' responses are plain r²SCAN's. The spectrum is of independent electrons on a finer mesh, with the empty bands raised by HSE06's shift. Tauc's line is fitted where α is 30,000 to 200,000 per cm, and no gap is given where it ends well below the cells' lowest transitions. The index is at 633 nm, from ε∞ in a finite field, with that spectrum's dispersion.", "check_against_measurements": {"summary": "Against measurements on dense films and bulk glasses of oxides and oxynitrides, this method's mean error, and its root-mean-square error in a change, were: density 1% low and 5% (45 cases); Young's modulus 18% low and 21% (29 cases); index 1% high and 3% (34 cases); dielectric constant κ 3% low and 37% (76 cases); Tauc gap 13% low and 23% (31 cases, and 1 with no value). Over amorphous materials of all sorts, they were 1% high and 2% for 50 bond lengths, and 1% high and 13% for 53 coordination numbers. No formation energy or thermal conductivity was compared.", "properties": {"density": {"bar": "met", "least_change_taken_as_resolved": "12%"}, "Young's modulus": {"bar": "missed, with an error in a change of 21% (23% among films), against a bar of 11% and 64% for predicting no change", "least_change_taken_as_resolved": "26%"}, "refractive index": {"bar": "missed, with an error in a change of 4.1% among films, against a bar of 3.5% and 19% for predicting no change", "least_change_taken_as_resolved": "7%"}, "dielectric constant κ": {"bar": "missed, with an error in a change of 37% (45% among films), against a bar of 15% and 90% for predicting no change", "least_change_taken_as_resolved": "57%"}, "Tauc gap": {"bar": "missed, with an error in a change of 23%, against a bar of 9% and 39% for predicting no change", "least_change_taken_as_resolved": "26%"}, "mean bond length": {"bar": "missed, with an error in a change of 2.7% among films, against a bar of 2% and 22% for predicting no change", "least_change_taken_as_resolved": "4%"}, "mean coordination number": {"bar": "missed, with an error in a change of 13% (15% among films), against a bar of 10% and 69% for predicting no change", "least_change_taken_as_resolved": "17%"}}}, "atoms_in_the_cell": {"Ca": 10, "Mg": 2, "O": 64, "Si": 26}, "density_g_per_cm3": 2.622, "youngs_modulus_gpa": 59.823, "mean_coordination": 4.579, "mean_bond_length_angstrom": 1.921, "formation_energy_ev_per_atom": -3.097, "bulk_modulus_gpa": 59.27, "shear_modulus_gpa": 22.46, "failures": [], "structure_from_the_learned_potential": {"cubic_cell_side_angstrom": 11.209, "positions_angstrom": {"Ca": [[0.673, 5.516, 1.656], [3.705, 6.073, 7.656], [3.075, 8.132, 2.368], [10.62, 1.891, 0.045], [6.885, 7.339, 8.771], [6.358, 9.843, 0.019], [4.828, 9.411, 5.521], [1.686, 1.797, 2.327], [9.671, 3.474, 3.416], [4.394, 2.015, 4.676]], "Mg": [[9.733, 9.25, 9.622], [6.08, 3.743, 2.64]], "O": [[7.381, 9.973, 5.777], [2.506, 6.078, 3.099], [0.029, 1.189, 7.382], [10.742, 7.064, 5.991], [3.215, 10.216, 10.467], [3.001, 3.889, 4.591], [6.414, 10.885, 8.076], [0.04, 7.96, 9.604], [6.486, 2.982, 4.435], [4.887, 0.357, 6.058], [5.218, 8.604, 9.725], [1.285, 0.465, 0.558], [1.553, 10.999, 5.824], [9.419, 10.682, 4.109], [0.792, 2.282, 5.086], [1.822, 5.826, 10.282], [3.951, 10.065, 7.93], [5.968, 3.591, 6.954], [3.714, 4.143, 0.083], [3.715, 1.43, 0.113], [9.975, 7.224, 1.214], [2.751, 7.952, 9.052], [8.772, 8.086, 4.659], [2.781, 3.68, 8.92], [2.021, 1.141, 9.356], [2.478, 2.048, 6.908], [5.204, 8.763, 1.764], [0.774, 3.829, 3.184], [10.033, 0.142, 9.547], [8.226, 5.679, 0.044], [4.01, 2.74, 2.388], [10.325, 4.927, 7.594], [6.976, 0.666, 10.88], [8.359, 9.107, 8.158], [1.247, 3.392, 0.012], [1.302, 6.356, 7.826], [6.847, 5.491, 5.396], [2.926, 9.265, 4.318], [8.516, 3.566, 6.118], [4.42, 1.461, 8.466], [7.873, 4.751, 8.35], [4.121, 6.025, 5.343], [9.435, 2.581, 8.474], [0.767, 10.675, 3.367], [7.427, 7.33, 1.935], [2.972, 0.644, 3.763], [10.23, 9.796, 1.728], [10.355, 1.273, 2.333], [7.191, 9.622, 3.216], [10.191, 4.123, 1.133], [8.792, 0.372, 7.19], [5.804, 7.681, 4.136], [5.023, 5.213, 3.136], [9.842, 5.623, 3.961], [8.182, 8.306, 10.756], [0.975, 4.84, 5.784], [5.597, 7.481, 6.721], [1.19, 8.048, 1.264], [8.345, 2.966, 11.072], [5.44, 5.432, 8.825], [6.343, 2.898, 9.437], [5.897, 2.855, 0.748], [7.871, 4.114, 2.206], [11.054, 7.94, 3.483]], "Si": [[6.381, 8.279, 2.71], [8.266, 9.601, 4.446], [6.911, 2.222, 10.798], [2.322, 4.24, 10.438], [6.324, 4.165, 8.47], [8.642, 4.281, 0.825], [1.365, 3.772, 4.651], [2.1, 10.633, 4.313], [6.949, 3.876, 5.661], [3.64, 5.291, 3.878], [10.067, 7.086, 4.477], [4.937, 0.172, 7.629], [9.078, 3.92, 7.632], [10.46, 10.975, 2.863], [8.442, 7.17, 0.673], [4.26, 2.786, 0.825], [7.769, 10.343, 7.34], [2.938, 2.111, 8.457], [1.329, 7.119, 9.32], [10.982, 8.344, 1.895], [1.177, 1.269, 6.303], [0.173, 5.825, 6.768], [3.794, 9.197, 9.33], [2.502, 0.457, 10.772], [9.867, 1.004, 8.212], [5.681, 6.601, 5.364]]}}, "structure_relaxed_by_dft": {"cubic_cell_side_angstrom": 11.175, "positions_angstrom": {"Ca": [[0.647, 5.507, 1.692], [3.685, 6.075, 7.629], [3.065, 8.096, 2.339], [10.591, 1.888, 0.039], [6.87, 7.31, 8.746], [6.336, 9.812, 0.018], [4.793, 9.372, 5.521], [1.695, 1.807, 2.305], [9.644, 3.444, 3.406], [4.406, 1.993, 4.647]], "Mg": [[9.692, 9.237, 9.598], [6.069, 3.738, 2.627]], "O": [[7.342, 9.941, 5.75], [2.487, 6.053, 3.097], [0.023, 1.177, 7.37], [10.725, 7.059, 5.966], [3.223, 10.186, 10.463], [3.003, 3.86, 4.576], [6.385, 10.846, 8.059], [0.01, 7.936, 9.587], [6.487, 2.964, 4.409], [4.864, 0.35, 6.038], [5.209, 8.567, 9.695], [1.262, 0.44, 0.571], [1.541, 10.95, 5.804], [9.39, 10.656, 4.098], [0.769, 2.274, 5.076], [1.791, 5.804, 10.273], [3.919, 10.036, 7.913], [5.948, 3.577, 6.924], [3.728, 4.153, 0.079], [3.686, 1.437, 0.121], [9.942, 7.201, 1.209], [2.733, 7.931, 9.06], [8.744, 8.054, 4.627], [2.754, 3.669, 8.904], [1.998, 1.122, 9.33], [2.468, 2.039, 6.886], [5.178, 8.731, 1.745], [0.776, 3.803, 3.169], [9.984, 0.142, 9.532], [8.198, 5.658, 0.023], [4.018, 2.754, 2.39], [10.311, 4.917, 7.579], [6.975, 0.648, 10.834], [8.337, 9.077, 8.125], [1.277, 3.351, 0.053], [1.306, 6.348, 7.817], [6.842, 5.474, 5.373], [2.918, 9.223, 4.294], [8.506, 3.551, 6.101], [4.404, 1.46, 8.457], [7.843, 4.753, 8.319], [4.109, 6.002, 5.335], [9.414, 2.586, 8.467], [0.762, 10.643, 3.344], [7.397, 7.286, 1.933], [2.963, 0.643, 3.748], [10.18, 9.777, 1.71], [10.317, 1.292, 2.326], [7.172, 9.597, 3.183], [10.177, 4.107, 1.113], [8.745, 0.392, 7.163], [5.785, 7.673, 4.129], [5.023, 5.22, 3.132], [9.849, 5.601, 3.935], [8.145, 8.29, 10.728], [0.998, 4.836, 5.77], [5.581, 7.457, 6.713], [1.191, 8.039, 1.224], [8.333, 2.949, 11.03], [5.402, 5.412, 8.804], [6.331, 2.879, 9.397], [5.891, 2.835, 0.74], [7.859, 4.103, 2.196], [11.037, 7.928, 3.454]], "Si": [[6.356, 8.25, 2.695], [8.236, 9.572, 4.424], [6.902, 2.206, 10.757], [2.318, 4.231, 10.427], [6.296, 4.154, 8.442], [8.625, 4.268, 0.81], [1.363, 3.757, 4.641], [2.091, 10.594, 4.292], [6.94, 3.859, 5.638], [3.632, 5.27, 3.871], [10.053, 7.072, 4.452], [4.911, 0.174, 7.612], [9.059, 3.919, 7.617], [10.423, 10.955, 2.847], [8.411, 7.145, 0.666], [4.255, 2.789, 0.822], [7.737, 10.313, 7.312], [2.917, 2.103, 8.438], [1.309, 7.103, 9.316], [10.951, 8.333, 1.866], [1.164, 1.255, 6.287], [0.189, 5.82, 6.75], [3.783, 9.166, 9.315], [2.481, 0.449, 10.751], [9.826, 1.005, 8.194], [5.673, 6.581, 5.348]]}}, "run_times": ["melt and quench on the learned potential PET-MAD-S 1.6 (with VASP's single points, to correct its pressure), 6 runs (99 to 102 atoms): 6,705 to 8,545 s each on 4 vCPUs (AMD EPYC).", "r²SCAN+rVV10 relaxation in VASP, 6 runs (99 to 102 atoms): 300 to 1,084 s each on 16 vCPUs (AMD EPYC, Intel Xeon).", "r²SCAN response to a field in VASP, 4 runs (99 to 102 atoms): 829 to 2,389 s each on 16 vCPUs (AMD EPYC).", "r²SCAN response to a field in VASP (again, by damped steps, as the Born charges had missed their sum rule), 3 runs (99 to 102 atoms): 1,823 to 2,683 s each on 16 vCPUs (AMD EPYC).", "r²SCAN+rVV10 force constants in VASP, 4 runs (99 to 102 atoms): 527 to 805 s each on 16 vCPUs (AMD EPYC, Intel Xeon).", "r²SCAN+rVV10 elastic constants in VASP, 5 runs (99 to 102 atoms): 878 to 1,058 s each on 16 vCPUs (AMD EPYC, Intel Xeon).", "HSE06 levels in VASP, 4 runs (99 to 102 atoms): 174 to 400 s each on 16 vCPUs (AMD EPYC, Intel Xeon).", "r²SCAN optical spectrum in VASP, 4 runs (99 to 102 atoms): 427 to 696 s each on 16 vCPUs (AMD EPYC, Intel Xeon).", "r²SCAN+rVV10 elastic constants in VASP, with no result: 1,236 s on 16 vCPUs (AMD EPYC)."]}